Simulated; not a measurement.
{"formula": "LaS2", "space_group": "Pnma", "property": "band gap under pressure", "method": {"name": "r²SCAN, from cells of slightly less and more volume with the shape and atoms relaxed, at 0 K", "program": "dft", "known_error": "In our tests of r²SCAN on nine mostly stiff crystals without moments, the gap's dE/d ln V was on average 1.0 eV from the measured one and its dE/dP 7 meV per GPa, though a soft crystal's error per GPa can be many times that."}, "structure": {"cell": {"a": 8.185, "b": 16.42, "c": 4.165}, "sites": [["La", "8d", 0.1301, 0.1116, 0.2161], ["S", "4c", 0.0995, 0.25, 0.6591], ["S", "4c", 0.3939, 0.25, 0.1432], ["S", "8d", 0.1255, 0.5672, 0.2378]], "relaxed_in": "r²SCAN", "starting_structure": "a calculated one from the Materials Project"}, "values": {"gap_slope_with_pressure_meV_per_GPa": -35.4, "gap_slope_with_log_volume_eV": 2.51, "least_direct_gap_slope_with_log_volume_eV": 3.58, "hydrostatic_bulk_modulus_GPa": 70.8}, "ground_state": {"method": "r²SCAN", "program": "dft", "energy_above_hull_meV_per_atom": 0, "band_gap_eV": 0.92, "magnetic_order": "none"}, "notes_on_the_results": {"notes": ["With 2% less and more volume (steps of 0.02 in ln V), and the shape and atoms relaxed, the pressure changes by +1.49 and −1.34 GPa, which is a bulk modulus of 70.8 GPa. Each 1% of volume changes a by 0.35%, b by 0.26% and c by 0.40%.", "The r²SCAN gap changes by −50 meV when squeezed and by +50 meV when stretched, so dE/d ln V is 2.51 eV and dE/dP is −35.4 meV per GPa.", "The least direct gap changes by −72 meV when squeezed and by +72 meV when stretched, so its dE/d ln V is 3.58 eV and its dE/dP is −50.6 meV per GPa.", "The remaining notes are on the crystal's structure and ground state.", "The crystal's relaxation began in space group Pna2_1 with 24 atoms in the primitive cell, and ended within 0.03 Å of the higher symmetry of space group Pnma.", "At its size, the gap in r²SCAN is typically 20 to 40% too narrow, by our tests, and can be under half the real one."]}, "run_times": {"this_property": ["r²SCAN relaxation in a fixed cell, 6 runs (24 atoms, 80 k-points): from 17 s (1 step) to 98 s (4 steps) on 16 vCPUs, summing to 4.4 min.", "r²SCAN single point with band energies, 3 runs (24 atoms, 40 k-points, bands at 46 k-points): 25 to 33 s each on 16 vCPUs (AMD EPYC), summing to 83 s.", "Together these used 93 vCPU-minutes."]}}